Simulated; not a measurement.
{"material": "amorphous SiO₂/largely crystalline HfO₂ with an oxide layer of 75% La and 25% Lu", "family": "dipole layers between amorphous silica and largely crystalline hafnia", "design": {"dopant": "Lu", "codopant": "La", "share": 75}, "added_cations_1e14_per_cm2": {"La": 5.44, "Lu": 1.81}, "method": "Learned potentials made this structure. NEP89 quenched the two films, and PET-MAD relaxed them, and then, with every mass set to 25 u, melted the middle of the stack at 5000 K, held it at 3200 K for 4.5 ps, cooled it to 1400 K in 9 ps and then to 100 K, and relaxed it. r²SCAN at 500 eV (PAW, Γ point, dipole correction) then relaxed it for up to 12 steps, towards 0.12 eV/Å. Atoms tagged 0 stayed where the potentials put them, and those tagged 2 moved as one body. The undoped stacks' and crystalline oxides' values were calculated beforehand in the DFT code, with the same PAW files. A threshold shift is the vacuum step of a blank, which is the same stack with a layer of HfO₂, less this stack's.", "check_against_measurements": "This method missed its check: for six elements, differences between mean shifts were 0.32 V off, where 0.25 was allowed and predicting no change gives 0.44. That supports a large change's direction, and not its size. The other quantities are unchecked. No measured shift was compared for Lu.", "limits": "There is no silicon channel, gate metal or fixed charge, and the layer was put at the interface by hand. The potentials have no explicit long-range electrostatics. PET-MAD's energies favour large dipoles more than r²SCAN's do, so it probably exaggerates differences between layers. The slab's free faces can set its gap. The melt's height is fixed by an assumed volume for each oxide, which the added thickness mostly repeats.", "note": "This is one small glass. Its step scatters from glass to glass by 0.6 to 1.2 V, depending on the layer, so only the mean of many is a prediction. A state's shares are as the DFT code divides it among the atoms, and another division would give other shares.", "zero_of_the_shifts": "The blank only adds HfO₂ to HfO₂, which should shift nothing, yet its vacuum step lies 0.26 ± 0.05 V from that of the stack with no layer, for an unknown cause. So the zero of these shifts is unsure by about that much, and those from the blank were mostly more negative than the measured ones.", "threshold_shift_of_all_cells_V": {"mean": -0.518, "standard_error": 0.065, "cells": 128, "mean_from_the_stack_with_no_layer": -0.254}, "r2SCAN": {"vacuum_step_hafnia_less_silica_eV": -0.989, "slab_gap_eV": 4.515, "highest_filled_state_shares": {"Si": 0.0, "O": 0.94, "Hf": 0.04, "La": 0.02, "Lu": 0.0}, "lowest_empty_state_shares": {"Si": 0.02, "O": 0.43, "Hf": 0.19, "La": 0.34, "Lu": 0.03}, "threshold_shift_V": -0.986, "largest_force_left_eV_per_angstrom": 0.319, "dopants": {"La": {"effective_coordination_number": 5.71, "oxygen_bond_angstrom": 2.44, "share_of_its_oxygens_on_Si": 0.43, "share_of_its_oxygens_on_Hf": 0.52}, "Lu": {"effective_coordination_number": 4.61, "oxygen_bond_angstrom": 2.166, "share_of_its_oxygens_on_Si": 0.6, "share_of_its_oxygens_on_Hf": 0.3}}, "Si_O_Si_bridges": 41, "oxygens_on_one_Si": 14, "O_O_bonds": 0}, "structure_from_the_learned_potentials": {"cell_angstrom": [10.5, 10.5, 29.0], "elements": "Si Si O O O Si O Si Si O O Si O O Si O O O O O O Si O O Si Si Si Si O O O Si O O O O Si O Si O O O O O Si O O O Si O O Si O Si O O Si O O O Si O Si O O O O O Si O Si O O O O Hf O Hf O Hf O O Hf O Hf Hf O O Hf O O O Hf O Hf O Hf O O O Hf O Hf O Hf Hf O Hf O O O O O O O O O O O O Hf O O O O Hf Hf O O Hf O O O Hf Hf Hf O Hf O O Hf O O O La O La O O La Lu La Lu O O O La O O O O O La O", "tags": "01101100010001111011011010111101100111011111110010010011101000001100010021211111222212222112121221111122111221211121212122121212122221222111221111111111111111111111", "positions_angstrom": [[5.265, 9.789, 6.084], [7.604, 5.725, 9.185], [7.358, 5.672, 15.642], [4.364, 3.748, 6.489], [8.636, 5.066, 10.241], [7.347, 4.347, 16.492], [2.082, 4.79, 7.14], [4.171, 7.804, 8.098], [0.012, 1.104, 6.811], [2.045, 9.038, 11.223], [4.382, 6.175, 7.817], [0.307, 8.926, 5.82], [2.952, 1.602, 7.294], [4.736, 4.971, 13.001], [8.741, 9.446, 10.684], [0.56, 4.598, 11.287], [5.772, 7.326, 12.692], [5.263, 8.869, 7.462], [9.641, 2.642, 10.555], [9.648, 9.857, 11.982], [6.665, 4.502, 8.61], [3.392, 9.616, 10.524], [1.779, 2.919, 9.052], [0.81, 10.486, 5.923], [8.99, 0.312, 13.149], [8.231, 9.89, 6.057], [9.818, 6.701, 13.415], [7.081, 7.308, 11.748], [4.744, 3.815, 10.626], [10.131, 1.106, 13.931], [0.596, 0.721, 8.309], [4.412, 6.536, 13.252], [1.976, 8.276, 16.57], [3.448, 6.298, 5.448], [4.139, 8.991, 5.158], [7.365, 8.898, 11.39], [1.874, 8.064, 12.51], [6.995, 2.581, 10.343], [2.056, 1.378, 8.627], [3.895, 9.897, 18.23], [9.309, 8.348, 9.653], [7.832, 10.16, 14.07], [6.789, 6.658, 10.266], [3.09, 6.96, 12.395], [10.009, 4.236, 10.176], [2.877, 3.198, 12.758], [1.498, 8.148, 5.029], [10.365, 4.466, 8.616], [8.297, 1.764, 10.682], [6.758, 9.815, 5.398], [2.825, 8.132, 7.239], [5.869, 3.391, 9.53], [8.307, 6.558, 7.909], [2.994, 7.885, 5.632], [3.967, 8.352, 9.604], [2.875, 0.416, 9.635], [4.382, 3.586, 12.233], [8.932, 0.849, 6.448], [8.361, 6.728, 12.601], [9.318, 9.075, 5.13], [3.603, 5.219, 6.709], [0.397, 2.699, 6.701], [4.455, 2.186, 7.096], [5.073, 0.924, 6.259], [5.299, 2.438, 12.882], [10.414, 5.278, 14.009], [5.297, 2.321, 8.495], [10.45, 8.149, 7.238], [1.056, 3.74, 7.81], [1.95, 8.876, 13.894], [9.045, 8.014, 8.068], [8.076, 9.159, 7.49], [2.145, 5.728, 23.912], [2.192, 1.916, 19.93], [9.141, 5.728, 23.908], [9.187, 8.712, 18.632], [6.026, 8.917, 16.502], [3.917, 6.032, 19.836], [8.714, 3.458, 16.469], [7.386, 0.852, 19.94], [9.134, 2.918, 23.967], [2.14, 0.477, 23.918], [0.392, 1.769, 23.546], [0.396, 0.516, 21.962], [9.23, 3.299, 18.518], [9.148, 9.607, 22.448], [9.146, 0.479, 23.919], [0.391, 3.242, 22.159], [3.893, 7.017, 23.544], [9.113, 4.602, 20.194], [7.528, 7.438, 18.127], [5.643, 8.167, 23.971], [7.434, 6.043, 19.813], [5.638, 0.477, 23.904], [2.172, 8.573, 18.593], [7.401, 0.51, 21.961], [2.144, 4.355, 22.44], [9.116, 7.165, 20.116], [0.358, 4.764, 18.209], [2.079, 4.604, 20.212], [5.554, 3.347, 18.61], [5.567, 9.857, 20.294], [9.138, 4.353, 22.442], [7.379, 5.764, 21.962], [0.355, 6.016, 19.848], [3.867, 0.738, 19.774], [2.496, 0.729, 15.549], [5.636, 4.357, 22.444], [2.145, 2.92, 23.968], [3.947, 7.423, 18.302], [2.143, 8.17, 23.97], [8.938, 9.343, 16.651], [5.734, 7.136, 20.023], [5.562, 1.898, 20.056], [7.398, 8.488, 22.159], [7.384, 2.153, 18.335], [5.638, 5.725, 23.922], [9.185, 9.901, 20.293], [3.881, 0.508, 21.956], [0.488, 9.935, 18.318], [5.644, 9.599, 22.441], [5.636, 2.918, 23.968], [2.178, 9.884, 20.281], [3.894, 8.484, 22.151], [7.322, 10.017, 18.483], [3.888, 1.768, 23.538], [2.154, 3.42, 18.418], [3.89, 3.232, 22.143], [5.709, 4.612, 20.272], [7.392, 7.017, 23.546], [0.396, 8.488, 22.149], [0.398, 5.765, 21.957], [7.386, 3.238, 22.149], [0.455, 0.808, 19.82], [0.396, 7.021, 23.54], [2.145, 9.606, 22.442], [3.897, 5.761, 21.96], [5.648, 8.624, 18.584], [3.922, 2.162, 18.041], [5.998, 3.387, 16.438], [7.389, 1.771, 23.54], [9.148, 8.168, 23.971], [2.154, 3.952, 16.361], [8.398, 0.346, 9.917], [7.209, 0.606, 16.318], [7.306, 4.728, 18.17], [0.661, 3.301, 13.064], [0.284, 7.366, 18.234], [4.485, 10.096, 11.6], [0.577, 9.973, 15.591], [5.917, 0.472, 12.83], [3.885, 9.143, 15.458], [7.698, 7.712, 15.854], [9.686, 7.567, 14.797], [9.193, 1.898, 20.05], [4.182, 6.924, 14.774], [1.045, 6.024, 16.174], [8.047, 1.384, 12.269], [2.116, 7.12, 20.028], [0.429, 7.32, 12.407], [3.928, 4.654, 18.396], [0.393, 2.192, 18.186], [3.826, 2.488, 15.321], [5.328, 0.571, 14.873]]}, "structure_after_r2SCAN": {"cell_angstrom": [10.5, 10.5, 29.0], "elements": "Si Si O O O Si O Si Si O O Si O O Si O O O O O O Si O O Si Si Si Si O O O Si O O O O Si O Si O O O O O Si O O O Si O O Si O Si O O Si O O O Si O Si O O O O O Si O Si O O O O Hf O Hf O Hf O O Hf O Hf Hf O O Hf O O O Hf O Hf O Hf O O O Hf O Hf O Hf Hf O Hf O O O O O O O O O O O O Hf O O O O Hf Hf O O Hf O O O Hf Hf Hf O Hf O O Hf O O O La O La O O La Lu La Lu O O O La O O O O O La O", "tags": "01101100010001111011011010111101100111011111110010010011101000001100010021211111222212222112121221111122111221211121212122121212122221222111221111111111111111111111", "positions_angstrom": [[5.265, 9.789, 6.084], [7.607, 5.724, 9.186], [7.534, 5.82, 15.24], [4.364, 3.748, 6.489], [8.629, 5.06, 10.24], [7.553, 4.492, 16.089], [2.082, 4.79, 7.14], [4.171, 7.804, 8.098], [0.012, 1.104, 6.811], [2.023, 9.032, 11.075], [4.382, 6.175, 7.817], [0.307, 8.926, 5.82], [2.952, 1.602, 7.294], [4.881, 4.998, 12.852], [8.685, 9.452, 10.598], [0.341, 4.258, 11.437], [5.75, 7.396, 12.709], [5.263, 8.869, 7.462], [9.5, 2.535, 10.056], [9.684, 9.906, 11.807], [6.665, 4.502, 8.61], [3.401, 9.626, 10.478], [1.793, 2.92, 9.042], [0.81, 10.486, 5.923], [9.031, 0.335, 12.982], [8.231, 9.89, 6.057], [9.886, 6.802, 13.238], [7.056, 7.331, 11.728], [4.639, 3.931, 10.476], [10.102, 1.14, 13.846], [0.596, 0.721, 8.309], [4.39, 6.508, 13.112], [2.266, 8.51, 16.288], [3.448, 6.298, 5.448], [4.139, 8.991, 5.158], [7.331, 8.912, 11.345], [1.883, 7.963, 12.273], [6.85, 2.559, 10.395], [2.056, 1.378, 8.627], [4.106, 10.049, 17.878], [9.304, 8.332, 9.639], [7.873, 10.115, 13.84], [6.765, 6.652, 10.263], [3.13, 6.885, 12.144], [9.941, 4.121, 10.148], [2.888, 3.365, 12.694], [1.498, 8.148, 5.029], [10.365, 4.466, 8.616], [8.21, 1.747, 10.499], [6.758, 9.815, 5.398], [2.825, 8.132, 7.239], [5.828, 3.426, 9.5], [8.307, 6.558, 7.909], [2.994, 7.885, 5.632], [4.009, 8.363, 9.594], [2.923, 0.443, 9.617], [4.355, 3.668, 12.076], [8.932, 0.849, 6.448], [8.363, 6.778, 12.545], [9.318, 9.075, 5.13], [3.603, 5.219, 6.709], [0.397, 2.699, 6.701], [4.455, 2.186, 7.096], [5.073, 0.924, 6.259], [5.255, 2.468, 12.647], [10.544, 5.494, 13.985], [5.297, 2.321, 8.495], [10.45, 8.149, 7.238], [1.056, 3.74, 7.81], [1.979, 8.67, 13.707], [9.045, 8.014, 8.068], [8.076, 9.159, 7.49], [2.346, 5.884, 23.522], [2.386, 2.076, 19.524], [9.342, 5.884, 23.518], [9.397, 8.842, 18.288], [6.151, 9.015, 16.154], [4.115, 6.158, 19.451], [8.898, 3.558, 16.045], [7.584, 1.022, 19.565], [9.335, 3.075, 23.578], [2.341, 0.634, 23.528], [0.593, 1.926, 23.156], [0.597, 0.672, 21.572], [9.442, 3.466, 18.121], [9.349, 9.763, 22.058], [9.347, 0.636, 23.53], [0.592, 3.399, 21.77], [4.094, 7.174, 23.154], [9.312, 4.757, 19.792], [7.733, 7.582, 17.768], [5.844, 8.324, 23.581], [7.639, 6.195, 19.415], [5.84, 0.634, 23.514], [2.384, 8.734, 18.303], [7.602, 0.667, 21.572], [2.345, 4.512, 22.051], [9.321, 7.312, 19.751], [0.604, 4.897, 17.833], [2.297, 4.746, 19.829], [5.746, 3.505, 18.212], [5.756, 10.018, 19.927], [9.34, 4.51, 22.052], [7.58, 5.92, 21.572], [0.571, 6.16, 19.454], [4.078, 0.903, 19.396], [2.66, 0.778, 15.08], [5.837, 4.514, 22.055], [2.346, 3.076, 23.579], [4.127, 7.558, 17.964], [2.344, 8.326, 23.58], [9.093, 9.513, 16.344], [5.94, 7.28, 19.653], [5.758, 2.068, 19.671], [7.599, 8.645, 21.769], [7.583, 2.321, 17.97], [5.839, 5.882, 23.533], [9.377, 10.069, 19.911], [4.082, 0.665, 21.567], [0.681, 10.084, 17.96], [5.845, 9.756, 22.051], [5.837, 3.074, 23.579], [2.377, 10.062, 19.917], [4.095, 8.641, 21.761], [7.482, 10.172, 18.132], [4.089, 1.925, 23.148], [2.324, 3.555, 18.033], [4.091, 3.388, 21.754], [5.901, 4.765, 19.858], [7.593, 7.174, 23.156], [0.597, 8.645, 21.759], [0.599, 5.922, 21.567], [7.587, 3.394, 21.76], [0.644, 0.972, 19.435], [0.597, 7.178, 23.15], [2.346, 9.762, 22.053], [4.098, 5.918, 21.57], [5.835, 8.766, 18.23], [4.13, 2.304, 17.65], [6.202, 3.536, 16.053], [7.59, 1.928, 23.15], [9.349, 8.324, 23.582], [2.264, 3.979, 15.89], [8.196, 0.288, 9.806], [7.407, 0.763, 16.01], [7.53, 4.875, 17.759], [0.729, 3.349, 13.445], [0.529, 7.542, 17.89], [4.444, 10.058, 11.621], [0.715, 10.0, 15.318], [6.003, 0.545, 12.581], [4.057, 9.292, 15.06], [7.862, 7.885, 15.489], [9.827, 7.856, 14.47], [9.398, 2.073, 19.658], [3.945, 6.787, 14.619], [1.668, 6.277, 15.716], [8.136, 1.451, 12.131], [2.324, 7.263, 19.706], [0.436, 7.244, 12.083], [4.091, 4.809, 17.96], [0.58, 2.324, 17.784], [4.044, 2.581, 15.011], [5.519, 0.698, 14.624]]}, "run_times": ["melt and quench of 2 cells with the learned potential PET-MAD, 64 runs (164 atoms): 2,238 to 6,788 s each on 4 vCPUs (AMD EPYC, Intel Xeon).", "r²SCAN relaxation, 128 runs (164 atoms): 142 to 1,430 s each on 16 vCPUs (AMD EPYC, Intel Xeon).", "HSE06 single point, 4 runs (164 atoms): 454 to 847 s each on 16 vCPUs (AMD EPYC, Intel Xeon)."]}